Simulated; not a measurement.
{"formula": "C15H15N3S", "space_group": "P-1", "property": "electric field gradients and quadrupole couplings", "method": {"name": "r²SCAN+rVV10", "program": "dft", "known_error": "In our tests on 74 crystals, 83 quadrupole couplings of various elements lay typically 10% from the measured ones, and within 25% four times in five, though small ones can be far off."}, "notes": ["The gradients are for atoms at rest. Vzz is the tensor's principal value of largest size. A coupling is the size of eQVzz/h, for the isotope's tabulated quadrupole moment Q (Stone, IAEA, INDC(NDS)-0833, 2021). A site's number counts its element's sites in the structure's order.", "Our tests had no ²H, and no ¹⁴N in a molecule. Where water or a CH₃, NH₃ or NH₄ group turns, a measured coupling is an average, and can be far smaller.", "The remaining notes are on the crystal's structure and ground state.", "In a crystal of molecules, the gap in r²SCAN+rVV10 was typically 35 to 45% narrower than by G₀W₀ in our tests."], "caution": "Some of these results are doubtful; see the notes after them.", "structure": {"cell": {"a": 5.762, "b": 10.217, "c": 11.341, "alpha": 106.24, "beta": 90.82, "gamma": 87.6}, "sites": [["C", "2i", 0.0266, 0.4596, 0.3344], ["C", "2i", 0.0757, 0.6967, 0.2642], ["C", "2i", 0.1045, 0.3884, 0.7829], ["C", "2i", 0.1306, 0.5074, 0.7478], ["C", "2i", 0.2078, 0.5447, 0.3814], ["C", "2i", 0.2151, 0.806, 0.9962], ["C", "2i", 0.2199, 0.8875, 0.9169], ["C", "2i", 0.2356, 0.6645, 0.3473], ["C", "2i", 0.2773, 0.9908, 0.687], ["C", "2i", 0.4067, 0.7224, 0.0072], ["C", "2i", 0.3888, 0.1968, 0.1415], ["C", "2i", 0.4186, 0.8865, 0.848], ["C", "2i", 0.3959, 0.279, 0.0624], ["C", "2i", 0.4301, 0.7528, 0.3957], ["C", "2i", 0.4327, 0.2651, 0.4967], ["H", "2i", 0.0071, 0.3672, 0.3619], ["H", "2i", 0.0934, 0.7912, 0.2402], ["H", "2i", 0.0594, 0.8075, 0.0492], ["H", "2i", 0.0717, 0.9524, 0.908], ["H", "2i", 0.2289, 0.3604, 0.8451], ["H", "2i", 0.2732, 0.5731, 0.7834], ["H", "2i", 0.2209, 0.094, 0.5598], ["H", "2i", 0.2349, 0.1973, 0.1957], ["H", "2i", 0.2467, 0.3456, 0.0575], ["H", "2i", 0.3286, 0.5171, 0.4452], ["H", "2i", 0.3772, 0.167, 0.4392], ["H", "2i", 0.2759, 0.3296, 0.5269], ["H", "2i", 0.3998, 0.6589, 0.0692], ["H", "2i", 0.416, 0.9777, 0.2274], ["H", "2i", 0.4649, 0.6903, 0.561], ["N", "2i", 0.3361, 0.0812, 0.6253], ["N", "2i", 0.4334, 0.9734, 0.7713], ["N", "2i", 0.4774, 0.8409, 0.3379], ["S", "2i", 0.0294, 0.9078, 0.6493]], "relaxed_in": "r²SCAN+rVV10", "starting_structure": "a measured one from the Crystallography Open Database"}, "values": {"sites": {"C1": {"Vzz_1e21_V_per_m2": 3.15, "asymmetry": 0.04}, "C2": {"Vzz_1e21_V_per_m2": 3.01, "asymmetry": 0.13}, "C3": {"Vzz_1e21_V_per_m2": 2.96, "asymmetry": 0.16}, "C4": {"Vzz_1e21_V_per_m2": 3.18, "asymmetry": 0.07}, "C5": {"Vzz_1e21_V_per_m2": 2.83, "asymmetry": 0.2}, "C6": {"Vzz_1e21_V_per_m2": 2.82, "asymmetry": 0.15}, "C7": {"Vzz_1e21_V_per_m2": 2.78, "asymmetry": 0.17}, "C8": {"Vzz_1e21_V_per_m2": 2.56, "asymmetry": 0.48}, "C9": {"Vzz_1e21_V_per_m2": 2.19, "asymmetry": 0.83}, "C10": {"Vzz_1e21_V_per_m2": 2.82, "asymmetry": 0.12}, "C11": {"Vzz_1e21_V_per_m2": 2.73, "asymmetry": 0.18}, "C12": {"Vzz_1e21_V_per_m2": -3.06, "asymmetry": 0.14}, "C13": {"Vzz_1e21_V_per_m2": 2.93, "asymmetry": 0.11}, "C14": {"Vzz_1e21_V_per_m2": 2.44, "asymmetry": 0.41}, "C15": {"Vzz_1e21_V_per_m2": 0.75, "asymmetry": 0.53}, "H1": {"Vzz_1e21_V_per_m2": 2.79, "asymmetry": 0.06, "isotope": "2H", "quadrupole_coupling_size_MHz": 0.193, "highest_NQR_line_MHz": 0.147}, "H2": {"Vzz_1e21_V_per_m2": 2.86, "asymmetry": 0.05, "isotope": "2H", "quadrupole_coupling_size_MHz": 0.198, "highest_NQR_line_MHz": 0.151}, "H3": {"Vzz_1e21_V_per_m2": 2.89, "asymmetry": 0.06, "isotope": "2H", "quadrupole_coupling_size_MHz": 0.2, "highest_NQR_line_MHz": 0.153}, "H4": {"Vzz_1e21_V_per_m2": 2.91, "asymmetry": 0.07, "isotope": "2H", "quadrupole_coupling_size_MHz": 0.201, "highest_NQR_line_MHz": 0.154}, "H5": {"Vzz_1e21_V_per_m2": 2.9, "asymmetry": 0.06, "isotope": "2H", "quadrupole_coupling_size_MHz": 0.201, "highest_NQR_line_MHz": 0.154}, "H6": {"Vzz_1e21_V_per_m2": 2.86, "asymmetry": 0.06, "isotope": "2H", "quadrupole_coupling_size_MHz": 0.198, "highest_NQR_line_MHz": 0.151}, "H7": {"Vzz_1e21_V_per_m2": 3.22, "asymmetry": 0.2, "isotope": "2H", "quadrupole_coupling_size_MHz": 0.223, "highest_NQR_line_MHz": 0.178}, "H8": {"Vzz_1e21_V_per_m2": 2.78, "asymmetry": 0.07, "isotope": "2H", "quadrupole_coupling_size_MHz": 0.192, "highest_NQR_line_MHz": 0.147}, "H9": {"Vzz_1e21_V_per_m2": 2.86, "asymmetry": 0.06, "isotope": "2H", "quadrupole_coupling_size_MHz": 0.198, "highest_NQR_line_MHz": 0.151}, "H10": {"Vzz_1e21_V_per_m2": 2.94, "asymmetry": 0.07, "isotope": "2H", "quadrupole_coupling_size_MHz": 0.203, "highest_NQR_line_MHz": 0.156}, "H11": {"Vzz_1e21_V_per_m2": 2.79, "asymmetry": 0.03, "isotope": "2H", "quadrupole_coupling_size_MHz": 0.193, "highest_NQR_line_MHz": 0.146}, "H12": {"Vzz_1e21_V_per_m2": 2.71, "asymmetry": 0.02, "isotope": "2H", "quadrupole_coupling_size_MHz": 0.187, "highest_NQR_line_MHz": 0.141}, "H13": {"Vzz_1e21_V_per_m2": 2.87, "asymmetry": 0.07, "isotope": "2H", "quadrupole_coupling_size_MHz": 0.199, "highest_NQR_line_MHz": 0.152}, "H14": {"Vzz_1e21_V_per_m2": 3.34, "asymmetry": 0.19, "isotope": "2H", "quadrupole_coupling_size_MHz": 0.231, "highest_NQR_line_MHz": 0.184}, "H15": {"Vzz_1e21_V_per_m2": 2.82, "asymmetry": 0.03, "isotope": "2H", "quadrupole_coupling_size_MHz": 0.195, "highest_NQR_line_MHz": 0.147}, "N1": {"Vzz_1e21_V_per_m2": -9.03, "asymmetry": 0.5, "Vzz_axis": "at 87° to the line to its nearest atom, an H", "isotope": "14N", "quadrupole_coupling_size_MHz": 4.46, "highest_NQR_line_MHz": 3.91}, "N2": {"Vzz_1e21_V_per_m2": -8.05, "asymmetry": 0.31, "Vzz_axis": "at 88° to the line to its nearest atom, an H", "isotope": "14N", "quadrupole_coupling_size_MHz": 3.98, "highest_NQR_line_MHz": 3.3}, "N3": {"Vzz_1e21_V_per_m2": -10.1, "asymmetry": 0.56, "Vzz_axis": "at 43° to its shortest bond (to C)", "isotope": "14N", "quadrupole_coupling_size_MHz": 4.99, "highest_NQR_line_MHz": 4.45}, "S": {"Vzz_1e21_V_per_m2": 21.1, "asymmetry": 0.68, "isotope": "33S", "quadrupole_coupling_size_MHz": 35.4, "highest_NQR_line_MHz": 19.0}}}, "ground_state": {"method": "r²SCAN+rVV10", "program": "dft", "energy_above_hull_meV_per_atom": 196, "magnetic_order": "none"}, "notes_on_the_results": {"notes": ["By Löwdin's projections, N1's p orbital along the axis of Vzz holds 1.58 electrons, and the two across it 1.17 each on average; N2's p orbital along the axis of Vzz holds 1.60 electrons, and the two across it 1.23 each on average; N3's p orbital along the axis of Vzz holds 1.57 electrons, and the two across it 1.11 each on average. These counts move charge from anions to cations, so they compare only between sites with like neighbours, and to about 0.03 electron. In our tests such counts followed large changes of a gradient, but not always those of about 10%.", "Where the asymmetry is near 1, Vzz's sign and axis say little.", "The remaining notes are on the crystal's structure and ground state.", "Its volume ends 9% smaller than in the measured structure from which it began. The calculation leaves out thermal and zero-point expansion."]}, "run_times": {"this_property": ["r²SCAN+rVV10 single point with electric field gradients (68 atoms, 72 k-points): 45 s on 16 vCPUs (Intel Xeon).", "r²SCAN+rVV10 single point (68 atoms, 72 k-points): 35 s on 16 vCPUs (AMD EPYC).", "Together these used 21 vCPU-minutes."]}}